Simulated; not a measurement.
{"formula": "RbAg2VO4", "space_group": "I-42m", "property": "refractive index and optical absorption", "method": {"name": "r²SCAN by independent particles, moved to HSE06's gap, without excitons, local fields, phonons or spin–orbit coupling", "program": "dft", "known_error": "In our tests on 54 crystals with direct gaps over 1.2 eV, it missed the refractive index measured below the gap by 3% on average, while Abbe numbers were about a quarter too high, and absorption near the edge was often only half the measured."}, "notes": ["The onsets share the error of HSE06's gap. In our tests on 25 oxides of early transition metals to which it gave 2 to 4 eV, HSE06 missed the measured gap, mostly an edge of absorption, by 0.4 eV on average, and was usually too wide.", "Coordinates of k are in the reciprocal axes of the conventional cell.", "The remaining notes are on the crystal's structure and ground state.", "r²SCAN puts Cu's and Ag's filled d levels too high, so such a compound's gap is typically 0.8 to 1.5 eV too narrow, and can close."], "values": {"refractive_index_at_long_wavelengths": 2.06, "electronic_permittivity": 4.25, "refractive_index_at_589_nm": 2.15, "refractive_index_at_589_nm_by_polarisation": {"across c": 2.14, "along c": 2.16}, "birefringence_at_long_wavelengths": 0.003, "birefringence_at_589_nm": 0.015, "abbe_number": 14, "onset_of_direct_absorption_at_1_per_μm_eV": 2.93, "onset_above_band_gap_eV": 0.15, "onset_of_direct_absorption_at_10_per_μm_eV": 3.76, "direct_absorption_at_589_nm_per_μm": 0, "efficiency_of_an_ideal_solar_cell_0.5_μm_thick_by_direct_absorption_percent": 4.9}, "structure": {"cell": {"a": 5.852, "c": 7.388}, "sites": [["Rb", "2a", 0, 0, 0], ["Ag", "4d", 0, 0.5, 0.25], ["V", "2b", 0, 0, 0.5], ["O", "8i", 0.1699, 0.1699, 0.3645]], "relaxed_in": "r²SCAN", "starting_structure": "a calculated one from the Alexandria database"}, "ground_state": {"method": "r²SCAN", "program": "dft", "energy_above_hull_meV_per_atom": 17, "magnetic_order": "none"}, "notes_on_the_results": {"notes": ["Every transition is moved up by 1.12 eV, which makes the least direct gap 2.91 eV, as in HSE06. The band gap in HSE06 is 2.78 eV, and without phonons nothing is absorbed between the two.", "The transition across r²SCAN's least direct gap, at the zone-boundary point k = (0, 0, 1), is weak: its Kane energy 2|p|²/m is 0.52 eV, as a mean over polarisations (0.00 across c and 1.5 along c). The first transition at that point whose mean Kane energy is 1 eV or more lies 2.97 eV higher.", "Some polarisation reaches 1 per μm at 2.91 eV, and at 3.39 eV all of them do, a spread of 0.48 eV. By axis, it is first reached at 3.39 eV across c and 2.91 eV along c.", "Up to 10 eV, the mean ε₂, smoothed by 0.1 eV, has peaks of 3.4 at 4.5 eV, 5.4 at 5.8 eV, 4.7 at 8.4 eV and 4.6 at 9.0 eV.", "Sunlight (AM1.5G) offers 3.3 mA/cm² above the band gap of 2.78 eV, of which a film 500 nm thick on a mirror, with no reflection at its front, absorbs 2.2 by direct transitions. With only the radiative loss of a perfect absorber with that gap, a film's efficiency would be 4.9%."]}, "run_times": {"this_property": ["HSE06 single point with band energies (8 atoms, 75 k-points, bands at 2 k-points): 8 s on 16 vCPUs (AMD EPYC).", "r²SCAN single point with independent-particle optics (8 atoms, 5×5×5 k-mesh, 74 bands, k·p interpolation between the k-points): 33 s on 4 vCPUs (Intel Xeon).", "r²SCAN single point with independent-particle optics (8 atoms, 5×5×5 k-mesh, 1 k-point for the optics, 18 empty bands): 14 s on 4 vCPUs (Intel Xeon).", "Together these used 5.3 vCPU-minutes."]}}